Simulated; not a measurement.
{"material": "amorphous Ga₀.₈Si₀.₂O₁.₆ on GaN", "family": "amorphous insulators on GaN and silicon carbide", "design": {"channel": "GaN", "host": "Ga", "guest": "Si", "share": 0.2, "nitrogen": 0}, "what": "one cell of amorphous Ga₀.₈Si₀.₂O₁.₆", "formula": "Ga36O72Si9", "method": "Quenched from the melt with the learned potential PET-MAD, which also gave the vibrations, and relaxed with its cell in r²SCAN (our DFT code). The gap with vibrations is from one snapshot, so its difference from the gap at rest is noisy. A gap is at Γ. It passes over one filled level for every 20 anions, and up to as many empty ones that are spread over fewer than ten atoms. The optical permittivity is from r²SCAN in VASP.", "check_against_measurements": {"summary": "Barriers for holes were compared with 18 photoemission values from three groups, mostly of simple oxides on GaN. A change of insulator within one group's values was 0.63 eV off, against 1.03 eV for predicting no change, but among the metal oxides alone it was hardly better than predicting no change. Barriers for electrons failed the same check (1.6 eV off, no better than no change), and oxynitrides, the interface's own dipole and the other properties are unchecked.", "properties": {"barrier for holes": {"bar": "missed, with an error in a change of 0.63 eV, where 0.5 was allowed and predicting no change gives 1.03", "least_change_taken_as_resolved": "0.65 eV"}}, "failed": {"barrier for electrons": "an error in a change of 1.63 eV, against a bar of 0.50 and 1.60 for predicting no change"}}, "known_limit": "Against 12 measured cases on GaN and SiC, ten of this method's conduction edges were within about 0.8 eV, as often high as low. MgO's was about 3 eV too low, and that of an oxide of Al and Ti 1.5 eV too high. So a change in the barrier for electrons between insulators was no better than predicting none.", "caveats": ["By our own rule, a cell is partly crystallised if its cations' strongest Bragg peak is over half a perfect crystal's. Glassy ones have 0.15 to 0.4 of it, and some lie between.", "The hybrid's gaps of these glasses can miss those of real films by about 2 eV either way. Silica's is 9.9 eV against a measured 8.9 (Afanas'ev and Stesmans, 2000), and MgO's barriers on GaN are 2.3 eV for holes and 0.1 for electrons, against a measured 1.2 and 2.8 (Supardan and colleagues, 2019)."], "quench_ps": 14.1, "partly_crystallised": false, "density_g_cm3": 4.185, "optical_permittivity_zz": 2.958, "gap_ev": {"r2scan": 3.096, "hse06": 4.254, "dielectric_dependent_pbe0": 5.892, "dielectric_dependent_pbe0_with_vibrations": 5.752}, "cations": {"Ga": {"anions_around": 4.361, "median_bond_angstrom": 1.879}, "Si": {"anions_around": 4.0, "median_bond_angstrom": 1.62}}, "largest_force_left_ev_angstrom": 0.026, "structure_from_learned_potential": {"lattice_angstrom": [[11.594, 0.0, 0.0], [0.0, 11.594, 0.0], [0.0, 0.0, 11.594]], "sites_fractional": [["O", 0.1909, 0.2937, 0.2364], ["O", 0.3763, 0.9423, 0.845], ["O", 0.4675, 0.2546, 0.5596], ["O", 0.8283, 0.262, 0.3567], ["Ga", 0.0968, 0.1602, 0.8601], ["Ga", 0.7063, 0.5044, 0.3624], ["Ga", 0.2037, 0.5694, 0.013], ["Ga", 0.6559, 0.4582, 0.053], ["O", 0.2569, 0.4587, 0.9205], ["O", 0.4607, 0.5746, 0.8599], ["O", 0.8772, 0.2731, 0.7862], ["Ga", 0.1021, 0.4186, 0.2723], ["Si", 0.4696, 0.9474, 0.4799], ["O", 0.0999, 0.7126, 0.714], ["Ga", 0.6165, 0.258, 0.4909], ["Ga", 0.3852, 0.1929, 0.437], ["Ga", 0.4132, 0.4127, 0.9438], ["O", 0.9673, 0.6752, 0.5376], ["O", 0.7972, 0.0334, 0.7258], ["Ga", 0.0305, 0.7479, 0.8631], ["O", 0.3797, 0.3282, 0.8041], ["Ga", 0.6575, 0.7033, 0.5433], ["O", 0.3564, 0.4162, 0.1269], ["Ga", 0.8418, 0.5462, 0.9052], ["O", 0.802, 0.1985, 0.1095], ["O", 0.6473, 0.4131, 0.4812], ["Ga", 0.8362, 0.2479, 0.9444], ["Si", 0.9516, 0.9768, 0.4713], ["O", 0.8173, 0.0084, 0.4568], ["O", 0.3166, 0.5268, 0.6904], ["O", 0.6071, 0.9636, 0.4636], ["O", 0.3996, 0.0394, 0.4072], ["O", 0.0418, 0.3146, 0.3859], ["Ga", 0.8183, 0.3219, 0.2084], ["O", 0.1154, 0.535, 0.1427], ["O", 0.9169, 0.4985, 0.7672], ["O", 0.7179, 0.0057, 0.2216], ["O", 0.9551, 0.1309, 0.9335], ["O", 0.3183, 0.6554, 0.0865], ["Ga", 0.5513, 0.6581, 0.9681], ["Ga", 0.0169, 0.9953, 0.0123], ["Ga", 0.7519, 0.2028, 0.7228], ["O", 0.5082, 0.8041, 0.9703], ["Si", 0.9717, 0.5548, 0.1438], ["O", 0.3727, 0.7379, 0.7137], ["O", 0.5328, 0.5933, 0.6372], ["O", 0.6304, 0.3425, 0.7116], ["O", 0.1608, 0.0772, 0.9814], ["Ga", 0.2366, 0.3957, 0.7686], ["O", 0.669, 0.6499, 0.3981], ["Ga", 0.1778, 0.5914, 0.6378], ["Ga", 0.0774, 0.7988, 0.5735], ["Si", 0.9121, 0.3368, 0.4399], ["O", 0.5443, 0.5792, 0.1079], ["O", 0.6016, 0.1864, 0.3566], ["O", 0.2956, 0.1092, 0.7058], ["O", 0.6982, 0.8263, 0.6248], ["O", 0.3483, 0.1859, 0.1196], ["Ga", 0.3266, 0.8114, 0.5847], ["Ga", 0.9439, 0.9893, 0.7499], ["O", 0.7563, 0.0052, 0.0001], ["Ga", 0.1787, 0.0743, 0.5992], ["O", 0.9332, 0.0129, 0.1485], ["Ga", 0.2341, 0.6575, 0.3564], ["O", 0.8063, 0.4005, 0.9927], ["O", 0.3957, 0.2974, 0.3219], ["O", 0.1105, 0.3055, 0.8092], ["O", 0.1502, 0.7083, 0.9578], ["Ga", 0.6302, 0.0754, 0.9364], ["O", 0.9302, 0.6417, 0.2452], ["O", 0.6911, 0.5845, 0.9456], ["O", 0.7507, 0.589, 0.6192], ["Ga", 0.2534, 0.0644, 0.1104], ["Ga", 0.1303, 0.1748, 0.3603], ["O", 0.5056, 0.0296, 0.0089], ["O", 0.2308, 0.1816, 0.4849], ["Ga", 0.7183, 0.979, 0.5926], ["O", 0.1127, 0.5452, 0.3737], ["O", 0.0039, 0.876, 0.3876], ["O", 0.0395, 0.0843, 0.4688], ["O", 0.0945, 0.8804, 0.1008], ["O", 0.0018, 0.906, 0.8731], ["Ga", 0.9846, 0.364, 0.7101], ["Ga", 0.643, 0.4743, 0.6306], ["Si", 0.4328, 0.9185, 0.9723], ["Ga", 0.6878, 0.0595, 0.3593], ["Ga", 0.9626, 0.6044, 0.3949], ["Ga", 0.8903, 0.6308, 0.678], ["O", 0.6967, 0.1988, 0.877], ["O", 0.3619, 0.5779, 0.3293], ["O", 0.9517, 0.4179, 0.1889], ["Si", 0.425, 0.6113, 0.7276], ["Ga", 0.0868, 0.9077, 0.2569], ["O", 0.4267, 0.8157, 0.4624], ["O", 0.1972, 0.7818, 0.2637], ["Ga", 0.2255, 0.7879, 0.0964], ["O", 0.0672, 0.0869, 0.7187], ["O", 0.9612, 0.9113, 0.6], ["O", 0.5139, 0.1101, 0.7755], ["O", 0.1978, 0.9105, 0.58], ["O", 0.8701, 0.4735, 0.4113], ["Ga", 0.4087, 0.562, 0.1848], ["Si", 0.8013, 0.0513, 0.1232], ["O", 0.1634, 0.0538, 0.2511], ["O", 0.9102, 0.3165, 0.5745], ["O", 0.2119, 0.6967, 0.5175], ["Si", 0.3315, 0.2973, 0.2003], ["O", 0.8841, 0.7033, 0.8195], ["O", 0.4396, 0.9565, 0.6229], ["Ga", 0.492, 0.2594, 0.7185], ["Si", 0.4034, 0.0299, 0.7401], ["O", 0.3258, 0.9169, 0.0698], ["O", 0.6861, 0.1515, 0.5887], ["O", 0.1216, 0.447, 0.6546], ["O", 0.707, 0.4371, 0.2149], ["O", 0.5493, 0.3628, 0.99], ["O", 0.9392, 0.5977, 0.0187]]}, "structure_after_r2scan": {"lattice_angstrom": [[11.852, 0.064, 0.083], [0.064, 11.587, 0.031], [0.083, 0.031, 11.311]], "sites_fractional": [["O", 0.1928, 0.2927, 0.2343], ["O", 0.378, 0.9432, 0.8488], ["O", 0.4687, 0.2562, 0.5561], ["O", 0.8339, 0.2649, 0.3529], ["Ga", 0.0986, 0.1599, 0.861], ["Ga", 0.7118, 0.509, 0.363], ["Ga", 0.2043, 0.5712, 0.0097], ["Ga", 0.652, 0.4545, 0.0535], ["O", 0.2575, 0.4603, 0.9167], ["O", 0.4594, 0.574, 0.8578], ["O", 0.8735, 0.276, 0.7867], ["Ga", 0.1041, 0.4177, 0.2707], ["Si", 0.4693, 0.9518, 0.4772], ["O", 0.0996, 0.7127, 0.7164], ["Ga", 0.6141, 0.2601, 0.4818], ["Ga", 0.3776, 0.1962, 0.4409], ["Ga", 0.4122, 0.4126, 0.9421], ["O", 0.9652, 0.6783, 0.5388], ["O", 0.796, 0.0381, 0.7263], ["Ga", 0.0255, 0.7454, 0.866], ["O", 0.3787, 0.3273, 0.8019], ["Ga", 0.6565, 0.7057, 0.5491], ["O", 0.3556, 0.4143, 0.1214], ["Ga", 0.8393, 0.5442, 0.9066], ["O", 0.8039, 0.1928, 0.1096], ["O", 0.649, 0.4147, 0.4799], ["Ga", 0.8337, 0.2427, 0.9445], ["Si", 0.9495, 0.9771, 0.4743], ["O", 0.8166, 0.0036, 0.4579], ["O", 0.318, 0.5277, 0.6854], ["O", 0.6046, 0.9687, 0.4657], ["O", 0.404, 0.0465, 0.402], ["O", 0.0429, 0.3156, 0.3857], ["Ga", 0.821, 0.325, 0.2008], ["O", 0.116, 0.5332, 0.1408], ["O", 0.9177, 0.4982, 0.7673], ["O", 0.7215, 0.9954, 0.2219], ["O", 0.9541, 0.1231, 0.9245], ["O", 0.3172, 0.6536, 0.084], ["Ga", 0.5519, 0.6545, 0.9656], ["Ga", 0.0197, 0.993, 0.015], ["Ga", 0.751, 0.208, 0.7203], ["O", 0.5083, 0.8004, 0.9703], ["Si", 0.9753, 0.5536, 0.1414], ["O", 0.3709, 0.7391, 0.7099], ["O", 0.5324, 0.5959, 0.633], ["O", 0.6281, 0.3441, 0.7149], ["O", 0.1579, 0.0794, 0.9861], ["Ga", 0.2364, 0.3934, 0.7665], ["O", 0.6765, 0.655, 0.3998], ["Ga", 0.1793, 0.593, 0.6406], ["Ga", 0.0747, 0.8016, 0.5753], ["Si", 0.9137, 0.3381, 0.4377], ["O", 0.5412, 0.5761, 0.1094], ["O", 0.614, 0.191, 0.3428], ["O", 0.2911, 0.1099, 0.7136], ["O", 0.6902, 0.8298, 0.6318], ["O", 0.3471, 0.1836, 0.114], ["Ga", 0.3231, 0.8134, 0.5788], ["Ga", 0.9401, 0.9991, 0.7606], ["O", 0.7614, 0.9999, 0.9969], ["Ga", 0.1797, 0.0718, 0.6049], ["O", 0.9335, 0.0106, 0.1509], ["Ga", 0.2309, 0.6521, 0.3571], ["O", 0.8037, 0.3958, 0.9993], ["O", 0.3936, 0.2967, 0.3199], ["O", 0.1096, 0.3066, 0.813], ["O", 0.1474, 0.7102, 0.9595], ["Ga", 0.6354, 0.0687, 0.9371], ["O", 0.9343, 0.643, 0.2427], ["O", 0.6902, 0.5808, 0.9437], ["O", 0.7473, 0.5905, 0.6274], ["Ga", 0.2545, 0.0624, 0.1117], ["Ga", 0.1269, 0.1743, 0.3618], ["O", 0.5125, 0.024, 0.0117], ["O", 0.2263, 0.1794, 0.4879], ["Ga", 0.7166, 0.9807, 0.5954], ["O", 0.1113, 0.5438, 0.3756], ["O", 0.0077, 0.8732, 0.3941], ["O", 0.0315, 0.086, 0.4636], ["O", 0.1006, 0.8828, 0.1042], ["O", 0.0005, 0.9037, 0.8765], ["Ga", 0.9866, 0.3636, 0.712], ["Ga", 0.6419, 0.4762, 0.6319], ["Si", 0.4367, 0.9167, 0.9758], ["Ga", 0.6899, 0.059, 0.3585], ["Ga", 0.9641, 0.6052, 0.3955], ["Ga", 0.8872, 0.6309, 0.6775], ["O", 0.6956, 0.1963, 0.8789], ["O", 0.3566, 0.5715, 0.3314], ["O", 0.9548, 0.4173, 0.1861], ["Si", 0.4228, 0.6122, 0.723], ["Ga", 0.0952, 0.906, 0.2643], ["O", 0.426, 0.8215, 0.4566], ["O", 0.2007, 0.78, 0.2661], ["Ga", 0.2277, 0.7879, 0.0946], ["O", 0.0656, 0.0889, 0.7182], ["O", 0.9608, 0.9146, 0.6071], ["O", 0.5105, 0.1107, 0.7745], ["O", 0.1956, 0.9115, 0.5784], ["O", 0.8717, 0.476, 0.413], ["Ga", 0.4059, 0.5589, 0.1837], ["Si", 0.8041, 0.045, 0.1231], ["O", 0.1665, 0.0522, 0.2552], ["O", 0.9136, 0.3163, 0.5756], ["O", 0.2102, 0.6992, 0.5173], ["Si", 0.3304, 0.2949, 0.1965], ["O", 0.8822, 0.705, 0.8202], ["O", 0.4324, 0.9604, 0.6214], ["Ga", 0.4946, 0.2606, 0.7185], ["Si", 0.4011, 0.033, 0.7425], ["O", 0.3291, 0.9161, 0.0739], ["O", 0.6853, 0.1561, 0.5851], ["O", 0.1239, 0.4485, 0.6548], ["O", 0.7098, 0.4393, 0.2149], ["O", 0.5479, 0.3637, 0.9862], ["O", 0.9434, 0.5936, 0.0123]]}, "run_times": ["r²SCAN and HSE06 on the channel's crystal in our DFT code (4 atoms): 11 s on 16 vCPUs (Intel Xeon).", "melt, quench and vibrations of the glass with PET-MAD, 6 runs (117 atoms): 2,373 to 4,207 s each on 4 vCPUs (AMD EPYC).", "r²SCAN relaxation of the glass in our DFT code, 6 runs (117 atoms): 227 to 546 s each on 16 vCPUs (AMD EPYC, Intel Xeon).", "levels of the glass in our DFT code, once with HSE06 and twice with dielectric-dependent PBE0, 6 runs (117 atoms): 322 to 567 s each on 16 vCPUs (AMD EPYC).", "melt and quench of the insulator on the channel with PET-MAD, 10 runs (307 atoms): 1,453 to 2,042 s each on 16 vCPUs (AMD EPYC).", "r²SCAN relaxation of the stack in our DFT code, 10 runs (397 atoms): 385 to 1,086 s each on 16 vCPUs (AMD EPYC, Intel Xeon)."]}